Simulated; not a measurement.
{"formula": "ScAsS3", "space_group": "Pnma", "property": "point defect", "of": {"defect": "As vacancy"}, "method": {"name": "HSE06 supercell at one k-point, with the atoms held where r²SCAN+rVV10 left them after a search in PBEsol, and corrected for its size", "program": "VASP 6.6.1, with our DFT code for the band gap and the permittivities, and pydefect 0.10.1 for the correction", "known_error": "This sort of defect wasn't checked systematically, but donors' levels deeper than 0.1 eV were 0.3 eV from measured ones on average, and anion vacancies' 0.5 eV; it binds localised holes less deeply than our study in r²SCAN, by up to 2 eV in the widest gaps."}, "notes": ["Charges from +1 to −3 were calculated, in a supercell of 60 atoms whose images lie 9.5 Å apart. There, at one mean-value k-point, away from Γ, VASP relaxed 25 defect structures with PBEsol, and then, with r²SCAN+rVV10, the best at each charge that the defect held. A relaxation stops, often at its first step in the second functional, once it is predicted to gain under 4 meV more in the first or 8 meV in the second, and that gain is counted. One that runs out of steps may have up to 50 meV left. The size correction (after Kumagai and Oba) uses a static permittivity of 14 to 21 by axis.", "Only the nearest neighbours are listed, so longer bonds may be left out."], "caution": "Some of these results are doubtful; see the notes after them.", "values": {"host_band_gap_eV": 1.59, "stable_charges": [1, -1, -3], "transition_levels": [{"charges": "+1/-1", "above_valence_band_eV": 0.94, "below_conduction_band_eV": 0.65}, {"charges": "-1/-3", "above_valence_band_eV": null, "below_conduction_band_eV": null}]}, "structure": {"cell": {"a": 9.532, "b": 3.614, "c": 12.889}, "sites": [["Sc", "4c", 0.1503, 0.25, 0.0364], ["As", "4c", 0.0607, 0.25, 0.639], ["S", "4c", 0.1624, 0.25, 0.478], ["S", "4c", 0.304, 0.25, 0.2062], ["S", "4c", 0.4926, 0.25, 0.6183]], "relaxed_in": "r²SCAN+rVV10", "starting_structure": "a calculated one from the Alexandria database"}, "ground_state": {"method": "r²SCAN+rVV10", "program": "our DFT code", "energy_above_hull_meV_per_atom": 48, "magnetic_order": "none"}, "notes_on_the_results": {"notes": ["VASP then ran HSE06 on five of the defect's structures and on the perfect cell, with the atoms held. Those are the states that were stable in r²SCAN or might become so, and the hybrid hasn't tested any other charge. The valence-band top is the perfect cell's highest level, moved by r²SCAN's step from its k-point to the true top, and the gap of 1.6 eV is HSE06's by our DFT code.", "A hybrid can put a charge's structures and spins in another order than r²SCAN+rVV10 does, and tends to favour bonds between anions. So any other one that r²SCAN+rVV10 had relaxed was to be repeated too, if by r²SCAN+rVV10's differences of energy it would come within 0.2 eV of being stable in HSE06, within 0.5 eV at a charge that HSE06 hadn't yet run, or within 0.8 eV where it has more such bonds than r²SCAN+rVV10's choice. None came so near.", "As the Fermi level rises through the gap, the defect's charge goes from +1 to −1, then −3. (+1/−1) lies 0.94 eV above the valence-band top and 0.65 eV below the conduction-band bottom. It takes more than one electron at once (negative U), and there the charge 0 lies 0.62 eV higher by a hydrogen-like estimate.", "At a charge of −3, its 3 nearest S (at first 2.29 to 2.38 Å away) move about 0.25 Å outwards. At a charge of −1, one S atom nearby moves 1.0 Å towards the site, and then has 1 S at 2.08 Å and 1 As at 2.49 Å, while one other S atom moves 0.6 Å towards the site. At a charge of +1, one S atom nearby moves 2.2 Å, into the empty site, and then has 2 S at 2.09 Å.", "At a charge of −1 or above, the vacancy's holes can bond the anions around it in many ways. So further starting structures brought those anions together, or moved one towards the empty site. The most promising new structures, if any, were also relaxed in r²SCAN+rVV10, and count where it finds them clearly lower. A still lower one isn't ruled out. That near the conduction-band bottom, and at so high a charge, (−1/−3) may not lie in the gap at all, given the error of the correction for the cell's size.", "At one or more charges, the potentials at the distant atoms, on which the correction for the supercell's size is aligned, disagree among themselves. So that correction is unusually uncertain there, and the values that it's likeliest to spoil aren't given.", "The remaining notes are on the crystal's structure and ground state.", "At its size, the gap in r²SCAN+rVV10 is typically 20 to 40% too narrow, by our tests, and can be under half the real one."]}, "run_times": {"this_property": ["Our DFT code, r²SCAN single point, 2 runs (20 atoms): 14 s (20 k-points) and 29 s (84 k-points) on 4 vCPUs (AMD EPYC).", "Our DFT code, r²SCAN single point with band energies (20 atoms, 20 k-points, bands at 66 k-points): 11 s on 16 vCPUs (AMD EPYC).", "Our DFT code, r²SCAN single point with band energies, 5 runs (20 atoms): from 13 s (20 k-points, bands at 5 k-points) to 19 s (20 k-points, bands at 14 k-points) on 4 vCPUs (AMD EPYC), summing to 83 s.", "Our DFT code, HSE06 single point with band energies (20 atoms, 48 k-points, bands at 2 k-points): 2.0 min on 32 vCPUs (AMD EPYC).", "Our DFT code, r²SCAN DFPT Γ-point phonons, permittivity and Born charges with their ground state (20 atoms, 60 k-points, further k-points of its own for the field's response): 2.6 min on 16 vCPUs (AMD EPYC).", "pydefect, finite-size charge corrections, 38 runs: 1 to 10 s each on 4 vCPUs, summing to 2.1 min.", "Its runs, timed or not, include those on the perfect crystal, and the semilocal search for the defect's structures."]}}